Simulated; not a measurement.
{"formula": "Cr2O3", "space_group": "R-3c", "property": "the electronic and static permittivities, Born charges and optical vibrations at Γ", "method": {"name": "the dielectric response, starting from the crystal as relaxed in r²SCAN+rVV10", "program": "our DFT code", "run_in": "r²SCAN+rVV10, with HSE06's ε∞", "as_run": ["Our DFT code calculated the vibrations at Γ and the Born charges in r²SCAN+rVV10, from the forces and the Berry phases with atoms moved, for the relaxed crystal, in its magnetic order. Perturbation theory here doesn't take that functional with spin, so the electronic permittivity is HSE06's, on the same structure. In our tests HSE06's electronic permittivity was 5% below the measured one in MnO, and 7 to 25% below PBEsol+U's in four oxides."], "by_quantity": ["birefringence: HSE06, on the structure from r²SCAN+rVV10, of the electrons alone, at long wavelengths; in size", "electronic permittivity: HSE06, on the structure from r²SCAN+rVV10", "refractive index: HSE06, on the structure from r²SCAN+rVV10, of the electrons alone, at long wavelengths"], "in_general": "Perturbation theory gives the electronic permittivity and, except in most magnets, the Born charges. Where it can't take the ground state's functional, another stands in. Harmonic vibrations give the ions' part. Against measurements, r²SCAN's electronic permittivity was typically 5% off (HSE06's 2%), at worst 31% high or 66% low, and the top frequency 3%. Across 120 crystals, r²SCAN's static permittivity was typically 4% off below 20, and 21% above. Our DFT code gives the electrons' response and force constants. A repeat uses VASP. Our own scripts take slopes where runs give only forces or Berry phases, impose symmetry and sum rules, find the modes, and apply Gonze and Lee's formulas."}, "notes": ["Our DFT code calculated the vibrations at Γ and the Born charges in r²SCAN+rVV10, from the forces and the Berry phases with atoms moved, for the relaxed crystal, in its magnetic order. Perturbation theory here doesn't take that functional with spin, so the electronic permittivity is HSE06's, on the same structure. In our tests HSE06's electronic permittivity was 5% below the measured one in MnO, and 7 to 25% below PBEsol+U's in four oxides."], "values": {"electronic_permittivity": "5.27 (in HSE06, on the structure from r²SCAN+rVV10)", "static_permittivity": 10.1, "refractive_index": "2.296 (in HSE06, on the structure from r²SCAN+rVV10)", "birefringence": "0.044 (in HSE06, on the structure from r²SCAN+rVV10)", "lowest_optical_vibration_at_Γ_in_cm⁻¹": "261 (in r²SCAN+rVV10)", "highest_vibration_at_Γ_without_the_longitudinal_shift_in_cm⁻¹": "680 (in r²SCAN+rVV10)", "highest_vibration_at_Γ_with_the_longitudinal_shift_in_cm⁻¹": 755}, "structure": {"cell": {"a": 4.931, "c": 13.609}, "sites": [["Cr", "12c", 0, 0, 0.1531], ["O", "18e", 0.3079, 0, 0.25]], "relaxed_in": "r²SCAN+rVV10", "starting_structure": "a measured one from the Crystallography Open Database"}, "notes_on_the_results": {"notes": ["Electronic permittivity ε∞, with the ions held: 5.20 in the plane of a and b and 5.41 along c, with a mean of 5.27. Well below the gap and above the vibrations, the mean gives a refractive index of 2.296, and the birefringence is 0.044, with the higher index for a field along c.", "Born charges in e, as means over directions: Cr +3.17, O −2.11 (principal values −2.88, −2.40 and −1.05).", "Static permittivity, with the ions free and the cell held: 9.55 in the plane of a and b and 11.3 along c, with a mean of 10.1. Of the 4.87 that the ions add to the mean, 2.31 comes from the vibration at 533 cm⁻¹ (kinetic energy 79% O and 21% Cr), 1.45 from that at 538 cm⁻¹ (84% O and 16% Cr) and 0.54 from that at 625 cm⁻¹ (91% O). The lowest vibration that adds 0.1 or more is at 406 cm⁻¹ (85% O and 15% Cr), and adds 0.51. The polar vibrations' mean frequency, weighted by what each adds and taken over inverse squares, is 522 cm⁻¹.", "Optical vibrations at Γ, without the longitudinal shift, run from 261 to 680 cm⁻¹, and number 27. The lowest one's kinetic energy is 96% Cr, and the highest one's 100% O. With the field that a long polar wave brings, the highest frequency in any direction is 755 cm⁻¹, and that vibration's kinetic energy is 72% O and 28% Cr.", "For comparison, the crystal was relaxed again and calculated wholly in PBEsol, with a U of 2.8 eV on Cr, without dispersion forces. Its volume there is 1.0% larger. That gives a mean electronic permittivity of 6.67 and a static one of 11.2, with the lowest vibration at 257 cm⁻¹."]}, "run_times": {"this_calculation": ["Our DFT code, r²SCAN+rVV10 finite-difference Γ-point phonons with their ground state (10 atoms, 196 k-points, spin-polarised): 12 min on 16 vCPUs (Intel Xeon).", "Our DFT code, r²SCAN+rVV10 single point with Berry-phase polarisation (10 atoms, 6×6×6 k-mesh, spin-polarised): 21 s on 4 vCPUs (AMD EPYC).", "Our DFT code, r²SCAN+rVV10 single point with Berry-phase polarisation, 5 runs (10 atoms, 6×6×6 k-mesh, spin-polarised): 23 to 56 s each on 16 vCPUs (AMD EPYC), summing to 3.0 min.", "Our DFT code, HSE06 single point (10 atoms, 4×4×4 k-mesh, spin-polarised): 78 s on 16 vCPUs (AMD EPYC).", "Our DFT code, HSE06 DFPT permittivity and Born charges with their ground state (10 atoms, 4×4×4 k-mesh, spin-polarised): 2.1 min on 16 vCPUs (AMD EPYC).", "Our DFT code, PBEsol+U single point, 2 runs (10 atoms, spin-polarised): 9 s (100 k-points) and 21 s (432 k-points) on 4 vCPUs (Intel Xeon).", "Our DFT code, PBEsol+U relaxation (10 atoms, 100 k-points, spin-polarised, 5 steps): 22 s on 4 vCPUs (Intel Xeon).", "Our DFT code, PBEsol+U single point with band energies, 3 runs (10 atoms, 432 k-points, spin-polarised): from 25 s (bands at 31 k-points) to 1.7 min (bands at 92 k-points) on 4 vCPUs (Intel Xeon), summing to 3.4 min.", "Our DFT code, PBEsol+U DFPT Γ-point phonons, permittivity and Born charges with their ground state (10 atoms, 196 k-points, spin-polarised): 7.2 min on 16 vCPUs (Intel Xeon).", "Together these used 7.3 vCPU-hours."]}}